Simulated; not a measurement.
{"formula": "K3Cr2Cl7", "space_group": "I4/mmm", "property": "relaxed structure and formation energy", "method": {"name": "r²SCAN+U+rVV10 (U = 1 eV on Cr)", "program": "dft", "known_error": "On oxides and halides with a U in our tests, it missed measured formation enthalpies by 0.03 eV per atom and volumes by 2% on average. Its competing phases and elements may have used any of our builds. Put on one zero, their energies agreed within 0.13 meV per atom in nine of ten, but about one magnetic run in fifty ended in another state."}, "notes": ["A learned potential took the relaxation's first steps, and DFT finished it. No distortion of lower symmetry was looked for, except any that an order of spins or orbitals brings, so the crystal may be unstable against one.", "The hull is built from a list of measured and predicted phases of these elements, in the same method. Most of those were relaxed by a learned potential and then loosely by DFT, which in a few left the potential's cell as it was.", "The energies of the metals with a U, and of O₂, F₂ and Cl₂, each have a shift that is fitted to measured formation enthalpies.", "The states at the Fermi level are averaged over about 0.1 eV.", "A label such as K1 counts that element's sites, in the structure's order.", "The formation energy is relative to bcc K, Cr's fitted energy and Cl₂'s fitted energy.", "Our list of phases has no other structure of this formula, so none was compared.", "r²SCAN+U+rVV10 can choose the wrong magnetic order, or give one to a crystal that really has none."], "caution": "Some of these results are doubtful; see the notes after them.", "structure": {"cell": {"a": 4.909, "c": 25.121}, "sites": [["K", "2a", 0, 0, 0], ["K", "4e", 0, 0, 0.1814], ["Cr", "4e", 0, 0, 0.4014], ["Cl", "2b", 0, 0, 0.5], ["Cl", "4e", 0, 0, 0.3033], ["Cl", "8g", 0, 0.5, 0.0958]], "relaxed_in": "r²SCAN+U+rVV10 (U = 1 eV on Cr)", "before_relaxation": {"source": "a calculated one from the Alexandria database", "space_group": "I4/mmm", "cell": {"a": 4.989, "c": 25.392}, "sites": [["K", "2a", 0, 0, 0], ["K", "4e", 0, 0, 0.1812], ["Cr", "4e", 0, 0, 0.4019], ["Cl", "2b", 0, 0, 0.5], ["Cl", "4e", 0, 0, 0.3052], ["Cl", "8g", 0, 0.5, 0.0959]]}}, "values": {"formation_energy_eV_per_atom": -1.8, "energy_above_hull_meV_per_atom": 26, "band_gap_eV": 0.0, "states_at_fermi_level_per_eV_per_atom": 0.16, "unenhanced_sommerfeld_coefficient_mJ_per_K2_per_mol_of_atoms": 0.37, "density_g_per_cm3": 2.58, "volume_Å3_per_atom": 25.23, "magnetic_order": "ferromagnetic", "kind_of_order_is_decided_in_this_method": false, "net_moment_μB_per_formula_unit": 8.0, "dimensions_of_bonding": 3, "is_polar": false, "nearest_neighbours_Å": {"Cr–Cl": 2.46, "K–Cl": 3.06}, "neighbours": {"K1": "12 Cl (8 at 3.44 and 4 at 3.47 Å) [KCl₁₂ cuboctahedron]", "K2": "9 Cl (1 at 3.06, 4 at 3.26 and 4 at 3.49 Å)", "Cr": "6 Cl (5 at 2.46 and 1 at 2.48 Å) [CrCl₆ octahedron]", "Cl1": "2 Cr at 2.48 Å (180° apart) and 4 K at 3.47 Å", "Cl2": "1 Cr at 2.46 Å and 5 K (1 at 3.06 and 4 at 3.49 Å)", "Cl3": "2 Cr at 2.46 Å (177° apart) and 4 K (2 at 3.26 and 2 at 3.44 Å)"}, "lowest_mixture_of_other_formulas": [{"formula": "KCrCl3", "space_group": "P2_1/c", "share_of_atoms": 0.833, "formation_energy_eV_per_atom": -1.746, "structure_is_from": "our own calculations"}, {"formula": "KCl", "space_group": "Fm-3m", "share_of_atoms": 0.167, "formation_energy_eV_per_atom": -2.232, "structure_is_from": "the Materials Project"}], "energy_above_that_mixture_meV_per_atom": 26}, "notes_on_the_results": {"notes": ["Through its 6 Cl, Cr shares corners with 5 Cr (Cr–Cl–Cr 177 to 180°). That count leaves out K.", "The relaxed crystal is itself among the listed phases, one built by analogy.", "The magnetic order is undecided, since the lowest states are too close to rank with confidence.", "The Cr ions lie on a symmetry axis and, by a rough count from the net moment, may have their d level partly filled, and no run started from a Jahn–Teller distortion that alternates from ion to ion. So r²SCAN+U+rVV10 could have missed a gap that needs such a distortion, or an order of the orbitals or charges.", "Occupations of the d shells' natural orbitals, out of 1 for each spin, with U = 1 eV on Cr: Cr, majority 0.99 × 3, 0.66, 0.64 and minority 0.13, 0.12, 0.05 × 2, 0.04.", "The electrons with a U may settle in several states, and this is the lowest that a search found in this cell.", "Its electrons could fill whole bands, but these overlap the next by at least 1.78 eV.", "The crystal comes out as a metal with its U, which suits insulators: a U favours moments, and an order of charges or orbitals that would open a gap can be missed."]}, "run_times": {"relaxation_and_ground_state": ["The learned potential PET-OMat, first guess at the structure, which DFT may not use (12 atoms): 7 s on 4 vCPUs (AMD EPYC).", "r²SCAN+U+rVV10 single point, 10 runs (12 atoms, spin-polarised): from 7 s (25 k-points, light settings) to 38 s (49 k-points) on 4 vCPUs, summing to 3.5 min.", "r²SCAN+U+rVV10 single point, 11 runs (spin-polarised): from 9 s (24 atoms, 36 k-points, light settings) to 3.9 min (48 atoms, 80 k-points) on 16 vCPUs, summing to 8.7 min.", "r²SCAN+U+rVV10 search for the lowest filling of the orbitals, 2 runs (12 atoms, 9 k-points, spin-polarised, light settings): 10 s to 2.0 min each on 4 vCPUs.", "r²SCAN+U+rVV10 relaxation, 4 runs (spin-polarised): from 19 s (12 atoms, 128 k-points, 5 steps) to 3.7 min (48 atoms, 48 k-points, 7 steps) on 16 vCPUs, summing to 5.0 min.", "r²SCAN+U+rVV10 single point with band energies, 2 runs (12 atoms, 288 k-points, spin-polarised): 23 s (bands at 91 k-points) and 27 s (bands at 14 k-points) on 16 vCPUs.", "Together these used 4.3 vCPU-hours."]}}